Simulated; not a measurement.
{"formula": "AcHCl2", "space_group": "P2_1/m", "property": "spin–orbit splittings at the band edges", "method": {"name": "r²SCAN with spin–orbit coupling", "program": "dft", "known_error": "In our tests on 11 semiconductors with no atom heavier than tellurium, r²SCAN's split-off energies were typically 5% under the measured ones (in Carrier and Wei, arXiv:cond-mat/0403409), while its gaps are usually too narrow, and its spin splittings have had only one test against measurement (Sakano et al., arXiv:1205.3005)."}, "notes": ["The bands, and so the gap, were made self-consistent with spin–orbit coupling, with no atom moved.", "The crystal has an inversion, which with time reversal keeps every level twofold, so no band's spins are split.", "Coordinates of k are in the reciprocal axes of the conventional cell.", "The remaining notes are on the crystal's structure and ground state.", "The gap of a halide in r²SCAN is typically 25 to 35% too narrow, by our tests."], "structure": {"cell": {"a": 6.988, "b": 4.288, "c": 6.879, "beta": 109.13}, "sites": [["Ac", "2e", 0.1659, 0.25, 0.3471], ["H", "2e", 0.8725, 0.25, 0.472], ["Cl", "2e", 0.1284, 0.25, 0.8874], ["Cl", "2e", 0.5543, 0.25, 0.7144]], "relaxed_in": "r²SCAN", "starting_structure": "a calculated one from the Alexandria database"}, "values": {"r²SCAN_gap_without_the_coupling_eV": 4.6, "r²SCAN_gap_with_the_coupling_eV": 4.59, "valence_top_at": "zone-boundary point k = (0, 0, 0.5)", "conduction_bottom_at": "zone-boundary point k = (0.5, 0, −0.5)", "valence_spin_splitting_meV": 0, "valence_spin_splitting_coefficient_α_eV_Å": 0, "conduction_spin_splitting_meV": 0, "conduction_spin_splitting_coefficient_α_eV_Å": 0}, "ground_state": {"method": "r²SCAN", "program": "dft", "energy_above_hull_meV_per_atom": 21, "magnetic_order": "none"}, "notes_on_the_results": {"notes": ["Without the coupling, neither edge is a threefold level that lies clear of the other bands, so no split-off energy is given."]}, "run_times": {"this_property": ["r²SCAN+SOC single point with band energies (8 atoms, 48 k-points, with a search for the band edges over many further k-points): 73 s on 16 vCPUs (AMD EPYC)."]}}